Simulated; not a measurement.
{"formula": "ZrTi2Nb2", "space_group": "P2/c", "property": "magnetic ground state among collinear orders", "method": {"name": "r²SCAN", "program": "dft", "known_error": "On metals with no moment on V to Ni or in an f shell in our tests, it told rightly whether a magnet has a net moment or is an antiferromagnet in 4 of 7, gave moments to 7 of 18 that have no magnetic order, and made weak magnets' moments several times too large. Its competing phases and elements may have used any of our builds. Put on one zero, their energies agreed within 0.13 meV per atom in nine of ten, but about one magnetic run in fifty ended in another state."}, "notes": ["The moments are spins alone, and a site's is that within a sphere whose radius is about 0.4 of its atom's shortest bond."], "caution": "Some of these results are doubtful; see the notes after them.", "values": {"magnetic_order": "antiferromagnetic", "kind_of_order_is_decided_in_this_method": false, "net_moment_μB_per_formula_unit": 0.0, "site_moments_μB": {"Zr": [0.09, -0.09], "Ti": [0.33, -0.33]}, "list_of_orders": [{"order": "parallel spins (0.3 μB on Zr and 0.8 μB on Ti)", "energy_meV_per_magnetic_atom": 0}, {"order": "spins opposed in none of the Ti–Ti pairs at 2.84 Å, half of the Ti–Zr pairs at 2.95 Å, none of the Ti–Ti pairs at 3.34 Å and half at 3.45 Å (0.2 μB on Zr and 0.6 μB on Ti)", "energy_meV_per_magnetic_atom": 16.9}, {"order": "spins opposed in none of the Ti–Ti pairs at 2.84 Å, none at 3.34 Å and all at 3.45 Å (0.6 μB on Ti)", "energy_meV_per_magnetic_atom": 23}, {"order": "spins opposed in all of the Nb–Nb pairs at 2.65 Å, all of the Ti–Ti pairs at 2.84 Å, all at 3.34 Å and all at 3.45 Å (0.6 μB on Ti and 0.2 μB on Nb)", "energy_meV_per_magnetic_atom": 27}]}, "structure": {"cell": {"a": 5.715, "b": 4.875, "c": 7.83, "beta": 120.99}, "sites": [["Zr", "2e", 0, 0.1968, 0.25], ["Ti", "4g", 0.2118, 0.2976, 0.6625], ["Nb", "4g", 0.3975, 0.2396, 0.0555]], "relaxed_in": "r²SCAN", "starting_structure": "a calculated one from the Alexandria database"}, "ground_state": {"method": "r²SCAN", "program": "dft", "energy_above_hull_meV_per_atom": 92}, "notes_on_the_results": {"notes": ["By their coarse meshes of k-points, the list's energies can be several meV off.", "The crystal's relaxation began in space group C2/m with 5 atoms in the primitive cell, and didn't keep that symmetry.", "The magnetic order is undecided, since the lowest states are too close to rank with confidence. One of them has a net moment of 2.8 μB per formula unit, and the values are for another. Spins are parallel out to 2.84 Å, and opposed in all of the Ti–Ti pairs at 3.14 Å and in none at 3.34 Å. The spins form (010) layers 2.0 to 2.9 Å apart, two up and two down. DFT often gives a metal weak moments that the real one lacks, so this one's may not be real.", "This is the lowest state found from 23 collinear starts. The list's distances and energies, per Ti, are from rougher runs with fewer k-points, on one structure from earlier in the search, far from the final one. The order that ends lowest has none of Ti–Ti at 2.84 Å, none at 3.34 Å and half at 3.45 Å opposed. With the two compared states relaxed and with the full k-points, this state lies 2.9 meV per Ti below parallel spins. The list leaves out further states, from +29 up."]}}